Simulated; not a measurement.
{"formula": "AgPd(BF4)2", "space_group": "C2/m", "property": "band gap and magnetic moments under pressure", "method": {"name": "r²SCAN, from cells of slightly less and more volume with the shape and atoms relaxed, at 0 K", "program": "dft", "known_error": "In our tests of r²SCAN on nine mostly stiff crystals without moments, the gap's dE/d ln V was on average 1.0 eV from the measured one and its dE/dP 7 meV per GPa, though a soft crystal's error per GPa can be many times that, and those tests say nothing of a magnet's slopes."}, "notes": ["The remaining notes are on the crystal's structure and ground state.", "r²SCAN can choose the wrong magnetic order, or give one to a crystal that really has none."], "caution": "Some of these results are doubtful; see the notes after them.", "values": {"gap_slope_with_pressure_meV_per_GPa": 10.8, "gap_slope_with_log_volume_eV": -0.35, "least_direct_gap_slope_with_log_volume_eV": -0.28, "log_moment_slope_with_log_volume": -0.08, "hydrostatic_bulk_modulus_GPa": 32.9}, "structure": {"cell": {"a": 9.136, "b": 5.053, "c": 7.444, "beta": 97.87}, "sites": [["Ag", "2a", 0, 0, 0], ["Pd", "2c", 0, 0, 0.5], ["B", "4i", 0.3168, 0, 0.8021], ["F", "4i", 0.1593, 0, 0.7492], ["F", "4i", 0.3425, 0, 0.9896], ["F", "8j", 0.1251, 0.2732, 0.2681]], "relaxed_in": "r²SCAN", "starting_structure": "a calculated one from the Alexandria database"}, "ground_state": {"method": "r²SCAN", "program": "dft", "energy_above_hull_meV_per_atom": 74, "band_gap_eV": 1.18, "magnetic_order": "ferromagnetic", "kind_of_order_is_decided_in_this_method": false}, "notes_on_the_results": {"notes": ["With 2% less and more volume (steps of 0.02 in ln V), and the shape and atoms relaxed, in the same magnetic order, the pressure changes by +0.70 and −0.61 GPa, which is a bulk modulus of 32.9 GPa. Each 1% of volume changes a by 0.09%, b by 0.53% and c by 0.38%, and the angles too.", "The r²SCAN gap changes by +8 meV when squeezed and by −7 meV when stretched, so dE/d ln V is −0.35 eV and dE/dP is 10.8 meV per GPa.", "The least direct gap changes by +6 meV when squeezed and by −5 meV when stretched, so its dE/d ln V is −0.28 eV and its dE/dP is 8.4 meV per GPa.", "The integral of the spin density's size, which is 0.09 μB per atom, changes by +0.16% when squeezed and by −0.15% when stretched, so d ln m/d ln V is −0.08. The net moment doesn't change.", "Its elastic constants didn't settle whether the structure is mechanically stable, and these results are for it with its symmetry kept.", "A slope of under 1 eV in the volume is within the method's error, so even its sign is unsure.", "The remaining notes are on the crystal's structure and ground state.", "The crystal's relaxation began in space group P-3m1 with 12 atoms in the primitive cell, and didn't keep that symmetry.", "The magnetic order is undecided, since the lowest states are too close to rank with confidence.", "Without a U, the gap in r²SCAN of a compound with moments on an open d shell can be several times too narrow."]}, "run_times": {"this_property": ["r²SCAN relaxation in a fixed cell, 9 runs (12 atoms, 240 k-points, spin-polarised): from 10 s (2 steps) to 28 s (5 steps) on 16 vCPUs, summing to 2.8 min.", "r²SCAN single point with band energies, 3 runs (12 atoms, 240 k-points, bands at 67 k-points, spin-polarised): 16 to 44 s each on 16 vCPUs (Intel Xeon), summing to 81 s.", "Together these used 66 vCPU-minutes."]}}